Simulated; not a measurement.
{"formula": "CdZnTe2", "space_group": "P3m1", "property": "band gap", "method": {"name": "HSE06, without phonons or spin–orbit coupling, but for the values that name the coupling", "program": "dft", "known_error": "In our tests on 150 semiconductors to which it gave 1 to 4 eV, HSE06 missed the measured gap by 0.3 eV on average, and was up to about 1 eV too narrow in ionic ones."}, "notes": ["The change that spin–orbit coupling makes to the gap is from HSE06 made self-consistent with it.", "In our tests on 16 gaps under 4 eV, HSE06 with the coupling was 0.2 eV narrower than measured on average, and it can be 1 eV narrower in an ionic crystal."], "values": {"band_gap_eV": 1.69, "gap_type": "direct", "valence_top_at": "Γ", "conduction_bottom_at": "Γ", "least_direct_gap_eV": 1.69, "band_gap_with_spin_orbit_eV": 1.38, "least_direct_gap_with_spin_orbit_eV": 1.38}, "structure": {"cell": {"a": 4.434, "c": 7.355}, "sites": [["Cd", "1a", 0, 0, 0], ["Zn", "1b", "1/3", "2/3", 0.4924], ["Te", "1a", 0, 0, 0.3819], ["Te", "1b", "1/3", "2/3", 0.8508]], "relaxed_in": "r²SCAN+rVV10", "starting_structure": "a calculated one from the Alexandria database"}, "ground_state": {"method": "r²SCAN+rVV10", "program": "dft", "energy_above_hull_meV_per_atom": 25, "band_gap_eV": 1.25, "band_gap_with_spin_orbit_eV": 0.98, "magnetic_order": "none"}, "notes_on_the_results": {"notes": ["The remaining notes are on the crystal's structure and ground state.", "Another structure of this formula, one from the Materials Project in space group I-42d, lies 22 meV per atom below the crystal."]}, "run_times": {"this_property": ["HSE06 single point, 2 runs (4 atoms): 5 s (36 k-points) and 12 s (144 k-points) on 16 vCPUs (AMD EPYC).", "HSE06+SOC single point (4 atoms, 36 k-points): 26 s on 16 vCPUs (AMD EPYC).", "Together these used 11 vCPU-minutes."]}}